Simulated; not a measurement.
{"formula": "LaAu5Ga3", "space_group": "Cmcm", "property": "relaxed structure and formation energy", "method": {"name": "r²SCAN", "program": "our DFT code", "known_error": "On alloys and other crystals with few anions or none in our tests, it missed measured formation enthalpies by 0.05 eV per atom and volumes by 1.5% on average. Its competing phases and elements may have used any of our builds. Put on one zero, their energies agreed within 0.13 meV per atom in nine of ten, but about one magnetic run in fifty ended in another state."}, "notes": ["The values with spin–orbit coupling rest on a further run, with no atom moved. All the others leave it out. In our tests on six compounds, our DFT code and VASP differed by 0.01 eV per atom on average in the coupling's effect on the formation energy.", "The hull is built from a list of measured and predicted phases of these elements, in the same method. Most of those were relaxed by a learned potential and then loosely by DFT, which in a few left the potential's cell as it was.", "In our tests the cohesive energies of 22 transition metals missed by 0.4 eV per atom on average, and a compound carries its elements' errors in proportion.", "The states at the Fermi level are averaged over about 0.1 eV.", "A label such as Au1 counts that element's sites, in the structure's order.", "The formation energy is relative to double hcp La, fcc Au and α-Ga.", "Our list of phases has no other structure of this formula, so none was compared."], "values": {"formation_energy_eV_per_atom": -0.447, "energy_above_hull_meV_per_atom": 50, "cohesive_energy_eV_per_atom": 3.73, "band_gap_eV": 0.0, "states_at_fermi_level_per_eV_per_atom": 0.32, "unenhanced_sommerfeld_coefficient_mJ_per_K2_per_mol_of_atoms": 0.76, "density_g_per_cm3": 12.16, "volume_Å3_per_atom": 20.22, "magnetic_order": "none", "formation_energy_with_spin_orbit_eV_per_atom": -0.462, "band_gap_with_spin_orbit_eV": 0.0, "states_at_fermi_level_with_spin_orbit_per_eV_per_atom": 0.33, "dimensions_of_bonding": 3, "is_polar": false, "nearest_neighbours_Å": {"Au–Ga": 2.49, "La–Au": 3.32}, "neighbours": {"La": "8 Au (4 at 3.32 and 4 at 3.46 Å), 7 Ga (1 at 3.59, 2 at 3.66 and 4 at 3.78 Å) and 2 La at 3.99 Å", "Au1": "4 Ga at 2.69 Å and 6 Au (4 at 2.87 and 2 at 2.96 Å)", "Au2": "4 Ga (1 at 2.49, 1 at 2.52 and 2 at 2.71 Å), 3 Au (1 at 2.96 and 2 at 3.31 Å) and 2 La at 3.32 Å", "Au3": "4 Ga (1 at 2.59, 2 at 2.66 and 1 at 2.88 Å), 3 Au (1 at 2.72 and 2 at 2.87 Å) and 2 La at 3.46 Å [2 more Au at 3.31 Å]", "Ga1": "6 Au (2 at 2.52 and 4 at 2.66 Å) and 3 La (1 at 3.59 and 2 at 3.66 Å) [2 more Au at 3.63 Å]", "Ga2": "7 Au at 2.49 to 2.88 Å, 3 Ga (1 at 3.59 and 2 at 3.73 Å) and 2 La at 3.78 Å"}, "lowest_mixture_of_other_formulas": [{"formula": "AuGa", "space_group": "Pnma", "share_of_atoms": 0.366, "formation_energy_eV_per_atom": -0.219, "structure_is_from": "the Materials Project"}, {"formula": "LaAu3Ga3", "space_group": "Pmmn", "share_of_atoms": 0.351, "formation_energy_eV_per_atom": -0.613, "structure_is_by_analogy": true}, {"formula": "La14Au51", "space_group": "P-6", "share_of_atoms": 0.283, "formation_energy_eV_per_atom": -0.712, "structure_is_from": "the Materials Project"}], "energy_above_that_mixture_meV_per_atom": 50}, "structure": {"cell": {"a": 3.994, "b": 13.31, "c": 13.697}, "sites": [["La", "4c", 0, 0.1783, 0.25], ["Au", "4a", 0, 0, 0], ["Au", "8f", 0, 0.1979, 0.5983], ["Au", "8f", 0, 0.5073, 0.6507], ["Ga", "4c", 0, 0.9088, 0.25], ["Ga", "8f", 0, 0.3666, 0.5198]], "relaxed_in": "r²SCAN", "before_relaxation": {"source": "a calculated one from the Alexandria database", "space_group": "Cmcm", "cell": {"a": 4.079, "b": 13.408, "c": 13.788}, "sites": [["La", "4c", 0, 0.1829, 0.25], ["Au", "4a", 0, 0, 0], ["Au", "8f", 0, 0.2002, 0.6069], ["Au", "8f", 0, 0.4952, 0.6495], ["Ga", "4c", 0, 0.9232, 0.25], ["Ga", "8f", 0, 0.3617, 0.5085]]}}, "notes_on_the_results": {"notes": ["DFT reaches this structure both by itself and after a learned potential has taken the relaxation's first steps. No distortion of lower symmetry was looked for, except any that an order of spins or orbitals brings, so the crystal may be unstable against one.", "No lower state came from starting with parallel spins."]}, "run_times": {"relaxation_and_ground_state": ["The learned potential PET-MAD, first guess at the structure, which DFT may not use (18 atoms): 9 s on 4 vCPUs (AMD EPYC).", "Our DFT code, r²SCAN single point, 3 runs (18 atoms): from 23 s (96 k-points, light settings) to 38 s (24 k-points, spin-polarised) on 4 vCPUs (Intel Xeon), summing to 89 s.", "Our DFT code, r²SCAN single point, 3 runs (18 atoms): from 12 s (96 k-points, spin-polarised, light settings) to 41 s (324 k-points) on 16 vCPUs (Intel Xeon), summing to 73 s.", "Our DFT code, r²SCAN relaxation, 2 runs (18 atoms): 17 s (48 k-points, 5 steps) and 56 s (180 k-points, 7 steps) on 16 vCPUs (Intel Xeon).", "Our DFT code, r²SCAN single point with band energies (18 atoms, 180 k-points, bands at 124 k-points): 48 s on 16 vCPUs (Intel Xeon).", "Our DFT code, r²SCAN single point with density of states (18 atoms, 96 k-points, 768-point k-mesh for the density of states): 33 s on 16 vCPUs (Intel Xeon).", "Our DFT code, r²SCAN+SOC single point with density of states (18 atoms, 96 k-points, 768-point k-mesh for the density of states): 2.4 min on 16 vCPUs (Intel Xeon).", "Together these used 1.8 vCPU-hours."]}}